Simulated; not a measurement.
{"formula": "Pr2MoTe4O14", "space_group": "P-1", "property": "relaxed structure and formation energy", "method": {"name": "r²SCAN", "program": "our DFT code", "known_error": "On compounds of trivalent lanthanides with 4f in the core in our tests, it missed measured volumes by 1.5% and five formation enthalpies by 0.1 eV per atom on average. Its competing phases and elements may have used any of our builds. Put on one zero, their energies agreed within 0.13 meV per atom in nine of ten, but about one magnetic run in fifty ended in another state."}, "notes": ["The values with spin–orbit coupling rest on a further run, with no atom moved. All the others leave it out. In our tests on six compounds, our DFT code and VASP differed by 0.01 eV per atom on average in the coupling's effect on the formation energy.", "The hull is built from a list of measured and predicted phases of these elements, in the same method. Most of those were relaxed by a learned potential and then loosely by DFT, which in a few left the potential's cell as it was.", "A label such as Pr1 counts that element's sites, in the structure's order.", "Our list of phases has no other structure of this formula, so none was compared.", "Pr is calculated as trivalent, with its 4f electrons held in the core, so their moment and levels are left out. Its PAW file is pslibrary's, regenerated with an added f projector that was set by agreement with VASP.", "Holding 4f in the core leaves false steps in formation energy from one lanthanide to the next. In our tests against measurement, and relative to La₂O₃, the sesquioxides in plain r²SCAN are bound too weakly by 0.4 eV for each Pr, 0.25 for Nd and 0.1 for Sm, and too strongly by up to 0.1 for Tb to Er and 0.2 for Tm. Gd's and Lu's, with 4f in the valence, are 0.15 and 0.2 too weak on that scale. The steps are smaller in alloys. The energy above the hull mostly cancels these steps. A frozen 4f shell overstates the lanthanides' contraction. In our r²SCAN tests against measured cells, insulators' volumes were typically 2% too large with Pr or Nd and 1 to 2% too small with Dy to Tm, against 0.5% too large with Y, La or Lu. Pr's filled 4f level can really lie above the anions' bands, and narrow the gap greatly. Pr₂O₃'s measured optical gap is 3.9 eV (quoted by Boust et al., arXiv:2110.00400), while in our test HSE06 gave 5.3 with Pr's 4f shell frozen.", "The gap in r²SCAN is usually too narrow, unless a real 4f level lies inside it.", "Its values with spin–orbit coupling are our DFT code's without it, plus the changes that VASP finds in r²SCAN, since our DFT code can't add it with our PAW files that hold 4f electrons in the core."], "values": {"formation_energy_eV_per_atom": -1.986, "energy_above_hull_meV_per_atom": 0, "band_gap_eV": 3.59, "gap_is_direct": false, "least_direct_gap_eV": 3.82, "density_g_per_cm3": 5.38, "volume_Å3_per_atom": 16.33, "magnetic_order_without_4f_moments": "none", "formation_energy_with_spin_orbit_eV_per_atom": -1.976, "band_gap_with_spin_orbit_eV": 3.56, "least_direct_gap_with_spin_orbit_eV": 3.79, "dimensions_of_bonding": 3, "is_polar": false, "nearest_neighbours_Å": {"Mo–O": 1.74, "Te–O": 1.83, "Pr–O": 2.31}, "neighbours": {"Pr1": "8 O at 2.42 to 2.64 Å [1 more O at 3.15 Å]", "Pr2": "8 O at 2.31 to 2.75 Å [1 more O at 3.04 Å]", "Mo": "4 O at 1.74 to 1.79 Å [MoO₄ tetrahedron]", "Te1 and Te2": "4 O (3 at 1.83 to 2.03 and 1 at 2.37 to 2.43 Å)", "Te3 and Te4": "3 O at 1.86 to 1.96 Å [TeO₃ trigonal pyramid]", "O1, O7, O11 and O12": "1 Te at 1.86 to 1.89 Å and 2 Pr at 2.41 to 2.59 Å", "O2": "2 Te at 1.90 and 2.43 Å and 2 Pr at 2.60 and 2.64 Å", "O3 and O5": "1 Mo at 1.77 to 1.79 Å and 1 Pr at 2.43 to 2.48 Å", "O4 and O9": "1 Mo at 1.74 to 1.76 Å", "O6": "1 Te at 1.83 Å and 1 Pr at 2.31 Å", "O8": "2 Te at 1.87 and 2.37 Å and 1 Pr at 2.52 Å", "O10 and O13": "2 Te at 1.92 to 2.03 Å (132° apart)", "O14": "1 Te at 1.88 Å and 2 Pr at 2.45 and 2.75 Å"}, "lowest_mixture_of_other_formulas": [{"formula": "Pr2Te4O11", "space_group": "C2/c", "share_of_atoms": 0.54, "formation_energy_eV_per_atom": -1.946, "structure_is_from": "the Materials Project"}, {"formula": "Pr2Mo3O12", "space_group": "C2/c", "share_of_atoms": 0.27, "formation_energy_eV_per_atom": -2.698, "structure_is_from": "the Materials Project"}, {"formula": "TeO2", "space_group": "P4_32_12", "share_of_atoms": 0.191, "formation_energy_eV_per_atom": -1.056, "structure_is_from": "the Materials Project"}], "energy_above_that_mixture_meV_per_atom": -7}, "measured": ["Measured at an unlisted temperature: a = 6.989 Å, b = 9.964 Å, c = 10.157 Å, α = 89.67°, β = 72.43° and γ = 86.55° (Jiang et al., Inorganic Chemistry, 2007; COD 4339946). The relaxed volume is 1.9% larger. In the measured cell, the relaxed fractional coordinates put every atom within 0.14 Å of its measured place.", "Measured: volume 16.03 Å³/atom (293 K, diffraction)."], "structure": {"cell": {"a": 7.02, "b": 10.038, "c": 10.219, "alpha": 89.82, "beta": 72.62, "gamma": 86.7}, "sites": [["Pr", "2i", 0.1481, 0.1941, 0.4141], ["Pr", "2i", 0.2835, 0.9613, 0.7125], ["Mo", "2i", 0.0244, 0.4641, 0.7324], ["Te", "2i", 0.1406, 0.2277, 0.04], ["Te", "2i", 0.2391, 0.8923, 0.2189], ["Te", "2i", 0.4222, 0.6673, 0.8733], ["Te", "2i", 0.4392, 0.7073, 0.4549], ["O", "2i", -0.0017, 0.9141, 0.3634], ["O", "2i", 0.0832, 0.1077, 0.1888], ["O", "2i", 0.1061, 0.3839, 0.5691], ["O", "2i", 0.1046, 0.6441, 0.1428], ["O", "2i", 0.1323, 0.3887, 0.2671], ["O", "2i", 0.1957, 0.107, 0.8977], ["O", "2i", 0.2035, 0.789, 0.5681], ["O", "2i", 0.2089, 0.7957, 0.9048], ["O", "2i", 0.2393, 0.5093, 0.7732], ["O", "2i", 0.3648, 0.7347, 0.2898], ["O", "2i", 0.3745, 0.0066, 0.2987], ["O", "2i", 0.4062, 0.1469, 0.5468], ["O", "2i", 0.4284, 0.217, 0.0442], ["O", "2i", 0.483, 0.2722, 0.3076]], "relaxed_in": "r²SCAN", "before_relaxation": {"source": "a measured one from the Crystallography Open Database", "space_group": "P-1", "cell": {"a": 6.989, "b": 9.964, "c": 10.157, "alpha": 89.67, "beta": 72.43, "gamma": 86.55}, "sites": [["Pr", "2i", 0.1438, 0.1914, 0.4137], ["Pr", "2i", 0.2796, 0.963, 0.7154], ["Mo", "2i", 0.0214, 0.4608, 0.7319], ["Te", "2i", 0.138, 0.2315, 0.0385], ["Te", "2i", 0.2457, 0.8907, 0.2173], ["Te", "2i", 0.4275, 0.6638, 0.8718], ["Te", "2i", 0.4429, 0.7065, 0.4552], ["O", "2i", 0.0056, 0.9164, 0.3631], ["O", "2i", 0.0834, 0.1099, 0.1865], ["O", "2i", 0.0907, 0.381, 0.5691], ["O", "2i", 0.1141, 0.6435, 0.1403], ["O", "2i", 0.1244, 0.3867, 0.2662], ["O", "2i", 0.1933, 0.1099, 0.8957], ["O", "2i", 0.2082, 0.7926, 0.5675], ["O", "2i", 0.2136, 0.7927, 0.9031], ["O", "2i", 0.2417, 0.4968, 0.7674], ["O", "2i", 0.3708, 0.7333, 0.2888], ["O", "2i", 0.3815, 0.0087, 0.2933], ["O", "2i", 0.3973, 0.1499, 0.5508], ["O", "2i", 0.4285, 0.2231, 0.0401], ["O", "2i", 0.4755, 0.277, 0.3102]]}}, "notes_on_the_results": {"notes": ["DFT reaches this structure both by itself and after a learned potential has taken the relaxation's first steps. No distortion of lower symmetry was looked for, except any that an order of spins or orbitals brings, so the crystal may be unstable against one.", "Through its 8 O, Pr1 shares edges with 3 Pr and 1 Te, and corners with 2 Mo and 5 Te. Through its 8 O, Pr2 shares edges with 3 Pr and 3 Te, and corners with 4 Te. Through its 4 O, Mo shares corners with 2 Pr. Through its 3 to 4 O, each Te shares edges with 0 to 2 Pr, and corners with 1 to 4 Pr and 1 to 3 Te (Te–O–Te 131 to 132°).", "The formation energy is relative to double hcp Pr, bcc Mo, trigonal Te and O₂ molecules.", "The relaxed crystal is itself among the listed phases, one from the Materials Project, and the Materials Project or the COD lists a sample in its space group.", "No moments survive from a start with parallel spins.", "The band gap is indirect, from the zone-boundary point k = (0.5, 0.5, 0) to Γ. The least direct gap lies at Γ. Here k is in the reciprocal axes of the conventional cell.", "In VASP's r²SCAN, the gap with spin–orbit coupling is 3.55 eV, against 3.58 eV without it."]}, "run_times": {"relaxation_and_ground_state": ["The learned potential PET-OMat, first guess at the structure, which DFT may not use (42 atoms): 23 s on 4 vCPUs (Intel Xeon).", "Our DFT code, r²SCAN single point, 3 runs (42 atoms): from 20 s (18 k-points, spin-polarised) to 28 s (60 k-points) on 16 vCPUs (AMD EPYC), summing to 69 s.", "Our DFT code, r²SCAN relaxation, 2 runs (42 atoms, 9 steps): 24 s (12 k-points) and 38 s (18 k-points) on 16 vCPUs (AMD EPYC).", "Our DFT code, r²SCAN single point with band energies, 3 runs (42 atoms, 18 k-points): from 19 s (bands at 15 k-points) to 44 s (bands at 80 k-points) on 16 vCPUs (AMD EPYC), summing to 83 s."]}}